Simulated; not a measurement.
{"material": "amorphous SiO₂/largely crystalline HfO₂ with an oxide layer of 50% Ge and 50% Pm", "family": "dipole layers between amorphous silica and largely crystalline hafnia", "design": {"dopant": "Pm", "codopant": "Ge", "share": 50}, "added_cations_1e14_per_cm2": {"Ge": 3.63, "Pm": 3.63}, "method": "Learned potentials made this structure. NEP89 quenched the two films, and PET-MAD relaxed them, and then, with every mass set to 25 u, melted the middle of the stack at 5000 K, held it at 3200 K for 4.5 ps, cooled it to 1400 K in 9 ps and then to 100 K, and relaxed it. r²SCAN in our DFT code at 500 eV (PAW, Γ point, dipole correction) then relaxed it for up to 12 steps, towards 0.12 eV/Å. Atoms tagged 0 stayed where the potentials put them, and those tagged 2 moved as one body. The undoped stacks' and crystalline oxides' values were calculated beforehand in our DFT code, with the same PAW files. A threshold shift is the vacuum step of a blank, which is the same stack with a layer of HfO₂, less this stack's. The learned potential is poor for open 4f shells, so it melted La in place of Pm, and only the DFT relaxation tells the two apart. There Pm is trivalent, with its 4f electrons held in the core, so their levels are left out of the gap.", "check_against_measurements": "This method missed its check: for six elements, differences between mean shifts were 0.32 V off, where 0.25 was allowed and predicting no change gives 0.44. That supports a large change's direction, and not its size. The other quantities are unchecked. No measured shift was compared for Ge. No measured shift was compared for Pm.", "limits": "There is no silicon channel, gate metal or fixed charge, and the layer was put at the interface by hand. The potentials have no explicit long-range electrostatics. PET-MAD's energies favour large dipoles more than r²SCAN's do, so it probably exaggerates differences between layers. The slab's free faces can set its gap. The melt's height is fixed by an assumed volume for each oxide, which the added thickness mostly repeats.", "note": "This is one small glass. Its step scatters from glass to glass by 0.6 to 1.2 V, depending on the layer, so only the mean of many is a prediction. A state's shares are as our DFT code divides it among the atoms, and another division would give other shares.", "caution": "Some of these results are doubtful; see the notes after them.", "zero_of_the_shifts": "The blank only adds HfO₂ to HfO₂, which should shift nothing, yet its vacuum step lies 0.26 ± 0.05 V from that of the stack with no layer, for an unknown cause. So the zero of these shifts is unsure by about that much, and those from the blank were mostly more negative than the measured ones. This layer's mean shift is negative from the blank and positive from the stack with no layer, so the calculation doesn't show which way it moves a threshold.", "threshold_shift_of_all_cells_V": {"mean": -0.233, "standard_error": 0.072, "cells": 126, "mean_from_the_stack_with_no_layer": 0.036}, "r2SCAN": {"vacuum_step_hafnia_less_silica_eV": -2.212, "slab_gap_eV": 3.955, "highest_filled_state_shares": {"Si": 0.0, "O": 0.95, "Hf": 0.0, "Ge": 0.02, "Pm": 0.02}, "lowest_empty_state_shares": {"Si": 0.0, "O": 0.4, "Hf": 0.6, "Ge": 0.0, "Pm": 0.0}, "threshold_shift_V": 0.819, "largest_force_left_eV_per_angstrom": 0.075, "dopants": {"Ge": {"effective_coordination_number": 3.85, "oxygen_bond_angstrom": 1.76, "share_of_its_oxygens_on_Si": 0.0, "share_of_its_oxygens_on_Hf": 0.6}, "Pm": {"effective_coordination_number": 4.51, "oxygen_bond_angstrom": 2.331, "share_of_its_oxygens_on_Si": 0.06, "share_of_its_oxygens_on_Hf": 0.62}}, "Si_O_Si_bridges": 46, "oxygens_on_one_Si": 4, "O_O_bonds": 0}, "structure_from_the_learned_potentials": {"cell_angstrom": [10.5, 10.5, 29.0], "elements": "Si O O O O O O O O O Si Si O Si O O O O O Si O O Si Si Si O O Si O O O O O Si Si Si Si O O O Si O Si O O Si O Si O O O O O O O Si Si O O Si O Si Si O O Si O O O O O Si Hf Hf O Hf Hf O O O Hf O Hf O O O O O O O O O O O Hf Hf O O O O O O O O O O O Hf O O O Hf O Hf Hf O Hf O O Hf O Hf Hf O O Hf O O Hf O O Hf Hf O Hf O O O Hf O Hf O O Hf O O Ge Ge O Ge O O Pm Ge Pm O O O O Pm O O O O O Pm", "tags": "0100100000001111101000011001101000111101010101101010101100100110000111101112121222122222222111221122211212211212121112121222111221112121111212211111111111111111111111", "positions_angstrom": [[1.001, 0.464, 6.093], [0.827, 8.932, 9.544], [0.733, 9.462, 5.467], [10.414, 1.648, 5.752], [3.098, 7.76, 10.67], [9.079, 9.995, 8.431], [3.467, 5.588, 7.306], [7.79, 6.24, 5.105], [2.524, 7.428, 5.48], [0.857, 7.606, 7.418], [3.625, 1.691, 6.557], [9.263, 5.832, 5.688], [0.362, 0.654, 12.863], [4.644, 8.154, 10.433], [7.846, 3.873, 12.066], [5.473, 3.998, 18.13], [7.376, 6.5, 11.48], [1.061, 4.887, 7.655], [2.093, 10.137, 11.368], [0.24, 6.236, 8.048], [2.949, 3.075, 7.044], [9.174, 3.035, 7.785], [0.988, 7.881, 5.816], [8.259, 5.182, 11.201], [2.484, 3.787, 11.024], [4.939, 6.402, 5.157], [7.831, 2.153, 5.727], [1.066, 0.925, 11.418], [0.264, 6.291, 9.644], [4.55, 7.909, 7.237], [4.66, 1.489, 10.274], [6.599, 3.22, 7.785], [0.977, 0.293, 7.699], [2.572, 4.368, 7.918], [7.41, 2.382, 11.571], [0.097, 10.24, 8.929], [0.549, 6.146, 11.23], [7.577, 8.953, 10.262], [10.41, 6.859, 5.096], [5.543, 8.298, 11.78], [3.802, 6.824, 6.272], [7.504, 2.386, 9.958], [9.294, 2.764, 6.161], [8.205, 4.774, 9.608], [5.089, 1.95, 5.889], [7.167, 8.112, 11.6], [2.788, 4.04, 9.461], [7.906, 3.385, 8.762], [1.618, 2.431, 11.28], [3.947, 0.714, 7.79], [7.484, 1.184, 16.887], [9.305, 6.053, 7.312], [0.048, 0.794, 10.161], [6.349, 5.993, 7.267], [1.729, 5.101, 11.575], [4.498, 1.992, 11.848], [7.565, 9.588, 8.761], [6.233, 4.165, 5.33], [0.859, 7.645, 11.794], [6.339, 5.727, 5.66], [6.504, 0.295, 8.535], [4.937, 0.461, 9.05], [1.745, 8.645, 10.843], [2.498, 0.951, 5.645], [7.126, 8.416, 7.742], [6.422, 2.822, 6.198], [9.533, 4.225, 5.436], [9.696, 5.56, 11.848], [5.463, 7.094, 9.507], [3.672, 1.133, 12.892], [4.551, 9.522, 9.623], [5.906, 7.376, 7.972], [3.668, 0.244, 18.667], [8.733, 2.948, 19.824], [1.735, 1.086, 18.753], [8.842, 7.016, 23.476], [1.73, 7.751, 19.781], [1.838, 8.271, 21.891], [3.553, 9.416, 20.15], [1.842, 0.296, 22.086], [3.591, 9.683, 22.375], [5.341, 8.271, 21.893], [3.744, 5.488, 18.283], [0.094, 5.867, 23.899], [3.591, 3.06, 23.846], [8.841, 5.544, 22.09], [0.091, 8.306, 23.848], [5.339, 3.02, 21.89], [7.087, 3.059, 23.846], [7.09, 8.309, 23.851], [3.592, 0.62, 23.9], [6.044, 8.455, 15.618], [3.623, 4.236, 20.135], [1.444, 3.135, 15.322], [3.591, 4.431, 22.375], [0.091, 9.681, 22.378], [7.118, 5.274, 16.229], [7.055, 1.704, 20.134], [0.092, 3.058, 23.844], [7.09, 0.619, 23.904], [1.842, 3.021, 21.89], [5.371, 1.295, 18.372], [0.162, 3.732, 20.047], [3.592, 5.869, 23.902], [8.745, 9.348, 18.152], [8.84, 8.271, 21.893], [5.343, 0.295, 22.086], [9.004, 10.474, 13.249], [6.017, 2.192, 12.37], [5.34, 5.545, 22.087], [7.124, 6.848, 19.996], [7.091, 9.682, 22.38], [1.456, 8.87, 17.985], [1.843, 7.016, 23.473], [7.087, 5.425, 18.372], [8.23, 1.054, 11.879], [0.09, 10.426, 18.415], [8.84, 0.295, 22.091], [8.618, 6.726, 17.927], [5.342, 1.766, 23.473], [3.641, 6.905, 19.962], [8.841, 1.767, 23.475], [5.34, 7.016, 23.476], [7.089, 5.87, 23.9], [4.105, 2.404, 15.733], [5.373, 2.819, 19.793], [10.46, 0.833, 16.604], [0.092, 0.619, 23.9], [1.842, 1.768, 23.473], [5.401, 9.263, 18.221], [3.68, 1.7, 20.141], [8.826, 7.938, 19.705], [7.09, 4.432, 22.375], [9.198, 1.171, 19.119], [0.092, 4.432, 22.374], [7.069, 9.395, 20.25], [7.058, 4.228, 20.227], [1.903, 6.249, 18.378], [5.374, 7.924, 19.811], [1.844, 5.546, 22.083], [2.049, 2.874, 19.763], [3.587, 8.31, 23.845], [8.84, 3.02, 21.891], [7.19, 0.265, 18.734], [8.886, 9.639, 15.17], [3.886, 3.522, 11.758], [2.871, 3.596, 16.122], [8.871, 0.745, 15.93], [5.424, 6.631, 18.153], [1.665, 8.095, 16.292], [10.456, 6.779, 19.885], [1.617, 9.228, 15.025], [0.046, 5.242, 17.675], [4.679, 8.799, 16.568], [8.07, 7.472, 15.666], [3.696, 10.28, 16.614], [0.12, 9.359, 20.213], [8.046, 8.689, 12.824], [8.512, 1.587, 14.444], [2.318, 0.868, 14.709], [3.758, 5.071, 16.244], [8.552, 3.918, 18.107], [0.344, 6.96, 16.129], [3.379, 7.596, 16.623], [2.366, 3.673, 17.922], [6.258, 3.192, 15.936]]}, "structure_after_r2SCAN": {"cell_angstrom": [10.5, 10.5, 29.0], "elements": "Si O O O O O O O O O Si Si O Si O O O O O Si O O Si Si Si O O Si O O O O O Si Si Si Si O O O Si O Si O O Si O Si O O O O O O O Si Si O O Si O Si Si O O Si O O O O O Si Hf Hf O Hf Hf O O O Hf O Hf O O O O O O O O O O O Hf Hf O O O O O O O O O O O Hf O O O Hf O Hf Hf O Hf O O Hf O Hf Hf O O Hf O O Hf O O Hf Hf O Hf O O O Hf O Hf O O Hf O O Ge Ge O Ge O O Pm Ge Pm O O O O Pm O O O O O Pm", "tags": "0100100000001111101000011001101000111101010101101010101100100110000111101112121222122222222111221122211212211212121112121222111221112121111212211111111111111111111111", "positions_angstrom": [[1.001, 0.464, 6.093], [0.83, 8.926, 9.549], [0.733, 9.462, 5.467], [10.414, 1.648, 5.752], [3.123, 7.744, 10.664], [9.079, 9.995, 8.431], [3.467, 5.588, 7.306], [7.79, 6.24, 5.105], [2.524, 7.428, 5.48], [0.857, 7.606, 7.418], [3.625, 1.691, 6.557], [9.263, 5.832, 5.688], [0.481, 0.647, 12.914], [4.672, 8.146, 10.445], [7.81, 3.911, 12.048], [5.699, 4.176, 18.217], [7.452, 6.554, 11.472], [1.061, 4.887, 7.655], [2.147, 10.119, 11.347], [0.24, 6.236, 8.048], [2.949, 3.075, 7.044], [9.174, 3.035, 7.785], [0.988, 7.881, 5.816], [8.274, 5.201, 11.181], [2.535, 3.785, 11.023], [4.939, 6.402, 5.157], [7.831, 2.153, 5.727], [1.136, 0.913, 11.441], [0.284, 6.294, 9.642], [4.55, 7.909, 7.237], [4.64, 1.487, 10.254], [6.599, 3.22, 7.785], [0.977, 0.293, 7.699], [2.572, 4.368, 7.918], [7.464, 2.394, 11.562], [0.101, 10.241, 8.941], [0.584, 6.127, 11.222], [7.586, 8.992, 10.276], [10.41, 6.859, 5.096], [5.573, 8.3, 11.793], [3.802, 6.824, 6.272], [7.557, 2.362, 9.952], [9.294, 2.764, 6.161], [8.193, 4.781, 9.596], [5.089, 1.95, 5.889], [7.204, 8.156, 11.62], [2.809, 4.043, 9.457], [7.906, 3.385, 8.762], [1.682, 2.421, 11.28], [3.947, 0.714, 7.79], [7.724, 1.362, 16.974], [9.305, 6.053, 7.312], [0.093, 0.779, 10.193], [6.349, 5.993, 7.267], [1.774, 5.095, 11.579], [4.54, 1.991, 11.824], [7.565, 9.588, 8.761], [6.233, 4.165, 5.33], [0.882, 7.63, 11.79], [6.339, 5.727, 5.66], [6.504, 0.295, 8.535], [4.938, 0.45, 9.044], [1.769, 8.632, 10.834], [2.498, 0.951, 5.645], [7.126, 8.416, 7.742], [6.422, 2.822, 6.198], [9.533, 4.225, 5.436], [9.736, 5.505, 11.815], [5.482, 7.087, 9.51], [3.719, 1.154, 12.898], [4.575, 9.511, 9.631], [5.906, 7.376, 7.972], [3.883, 0.448, 18.744], [8.976, 3.176, 19.93], [1.944, 1.31, 18.841], [9.071, 7.22, 23.577], [1.982, 7.988, 19.891], [2.067, 8.475, 21.993], [3.755, 9.636, 20.251], [2.07, 0.5, 22.187], [3.82, 9.887, 22.476], [5.569, 8.475, 21.995], [3.94, 5.702, 18.33], [0.323, 6.071, 24.0], [3.82, 3.264, 23.948], [9.07, 5.748, 22.191], [0.32, 8.51, 23.949], [5.568, 3.224, 21.991], [7.316, 3.263, 23.947], [7.319, 8.513, 23.952], [3.821, 0.824, 24.001], [6.274, 8.63, 15.766], [3.845, 4.436, 20.21], [1.723, 3.105, 15.352], [3.82, 4.636, 22.476], [0.32, 9.885, 22.479], [7.315, 5.433, 16.352], [7.296, 1.931, 20.235], [0.32, 3.262, 23.946], [7.319, 0.823, 24.006], [2.07, 3.225, 21.991], [5.611, 1.495, 18.476], [0.394, 3.991, 20.177], [3.82, 6.073, 24.004], [8.963, 9.582, 18.276], [9.069, 8.475, 21.995], [5.572, 0.499, 22.187], [9.101, 10.518, 13.277], [6.07, 2.11, 12.316], [5.569, 5.75, 22.188], [7.355, 7.059, 20.103], [7.319, 9.886, 22.481], [1.703, 9.091, 18.09], [2.071, 7.22, 23.575], [7.299, 5.625, 18.462], [8.379, 1.142, 11.93], [0.32, 10.641, 18.492], [9.069, 0.499, 22.192], [8.79, 6.981, 17.995], [5.57, 1.97, 23.575], [3.875, 7.12, 20.092], [9.07, 1.971, 23.576], [5.569, 7.22, 23.577], [7.318, 6.074, 24.001], [4.358, 2.578, 15.84], [5.591, 3.017, 19.898], [10.641, 0.913, 16.643], [0.32, 0.823, 24.002], [2.071, 1.972, 23.574], [5.573, 9.455, 18.33], [3.895, 1.906, 20.212], [9.024, 8.182, 19.809], [7.318, 4.636, 22.476], [9.452, 1.413, 19.213], [0.321, 4.636, 22.476], [7.289, 9.616, 20.352], [7.274, 4.438, 20.326], [2.135, 6.468, 18.551], [5.592, 8.114, 19.916], [2.072, 5.75, 22.185], [2.264, 3.093, 19.841], [3.816, 8.514, 23.946], [9.069, 3.225, 21.993], [7.441, 0.495, 18.846], [9.019, 9.694, 15.24], [3.95, 3.529, 11.743], [3.06, 3.723, 16.194], [9.052, 0.816, 15.961], [5.64, 6.815, 18.272], [1.886, 8.271, 16.402], [10.65, 7.006, 19.936], [1.865, 9.37, 15.112], [0.216, 5.589, 17.956], [4.889, 8.991, 16.672], [8.217, 7.574, 15.798], [3.919, 10.486, 16.672], [0.345, 9.574, 20.315], [8.081, 8.762, 12.84], [8.653, 1.636, 14.483], [2.574, 0.982, 14.774], [3.878, 5.243, 16.33], [8.83, 4.181, 18.241], [0.576, 7.118, 16.311], [3.604, 7.772, 16.785], [2.504, 3.886, 17.994], [6.454, 3.289, 16.185]]}, "notes_on_the_results": {"known_limit": "Where our DFT code holds a lanthanide's 4f shell in the core, it uses pslibrary's PAW files with an added f projector. That projector was set by agreement with VASP, so a repeat in VASP isn't wholly independent. "}, "run_times": ["melt and quench of 2 cells with the learned potential PET-MAD, 64 runs (166 atoms): 2,229 to 7,440 s each on 4 vCPUs (AMD EPYC, Intel Xeon).", "r²SCAN relaxation in our DFT code, 127 runs (166 atoms): 146 to 2,264 s each on 16 vCPUs (AMD EPYC, Intel Xeon).", "HSE06 single point in our DFT code, 4 runs (166 atoms): 524 to 1,050 s each on 16 vCPUs (AMD EPYC, Intel Xeon)."]}